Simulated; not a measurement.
{"series": "Co adatoms at steps of Zn", "what_changes": "the step", "about": "These values are gathered from the members' own records, and the series may have further members that aren't given here. A pair of members is compared in the methods that have both. The methods disagree on it if two put it in opposite orders, each by more than any stated margin, and it's otherwise too close to tell if one is within that margin. Signs are counted likewise. A percentage is null where the mean size is within the margin. Agreement between methods doesn't show that they're right.", "quantities": [{"quantity": "adsorption energy at the step's foot, in eV", "methods_and_checks": ["Plane-wave PAW in the DFT code. Sites and paths were searched on a learned potential that was corrected to each member's first method, and were converged in every semilocal one, while any hybrid's values are single points. The steps lie only four to six rows apart, and wider terraces weren't tried. That, the slab's thinness and its k-mesh can each move a small value by a large part of itself. An adsorption energy is from the clean slab and the free atom, and is negative where the atom binds. Against 26 measured adsorption energies of metal atoms, nearly all on metals, r²SCAN+rVV10's median error is 26% (0.53 eV; always guessing the measured median gives 15%), and it binds too strongly in 21. That misses our mark of 10%."], "members": [{"member": "a B step (with a triangular microfacet) of Zn(0001)", "note": "Its own record lists a doubt, and the adatom is only metastable on the surface.", "RPBE": -2.921}, {"member": "an A step (with a square microfacet) of Zn(0001)", "note": "Its own record lists a doubt, and the adatom is only metastable on the surface.", "r²SCAN+rVV10": -3.608, "PBEsol": -4.136, "RPBE": -2.949}]}]}